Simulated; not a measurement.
{"formula": "Sr2EuSe3", "space_group": "P-3m1", "property": "Mössbauer parameters", "of": {"nucleus": "151Eu"}, "method": {"name": "r²SCAN+rVV10", "program": "dft", "known_error": "In our tests its isomer shifts missed 26 measured ones by 1.3 mm/s on average, of a range of 14."}, "notes": ["The parameters are for atoms at rest. Velocities are for the γ ray of 21.54 keV. The coupling is eQVzz, for the ground level's tabulated quadrupole moment Q of +903 mb (Stone, IAEA, INDC(NDS)-0833, 2021).", "The isomer shift is against EuF₃, from the density at the nucleus by a straight line that is fitted to the measured shifts of 26 sites. It spreads the shifts of Eu(II) about half as widely again as they are measured. For Eu(III) it has held only in oxides and a fluoride. Beside Cl and Br, r²SCAN left that ion partly divalent, and its shift 4 mm/s too low. We haven't compared this nucleus's calculated couplings with measured ones.", "Spin–orbit coupling is left out, which can move the gradients at and beside Eu. In our tests it moved some heavy elements' by next to nothing, and Bi's in Bi₂Se₃ by over half.", "The gradients are those of the magnetic state, whose order, uneven filling of the orbitals or slight distortion can give a site a gradient or an asymmetry that the structure's symmetry forbids.", "In a metal, Eu that is really trivalent or of intermediate valence can come out too nearly divalent, with a shift that is several mm/s too low.", "The remaining notes are on the crystal's structure and ground state.", "r²SCAN can make the volume of a compound of divalent Eu 5% too small."], "caution": "The crystal's structure or ground state is in some doubt; see the notes after the results.", "values": {"sites": {"Eu": {"isomer_shift_mm_per_s": -11.8, "quadrupole_coupling_mm_per_s": 1.0, "Vzz_1e21_V_per_m2": 0.79, "asymmetry": 0, "Vzz_axis": "along c"}}}, "structure": {"cell": {"a": 4.378, "c": 10.739}, "sites": [["Sr", "2d", "1/3", "2/3", 0.3315], ["Eu", "1a", 0, 0, 0], ["Se", "1b", 0, 0, 0.5], ["Se", "2d", "1/3", "2/3", 0.8379]], "relaxed_in": "r²SCAN+rVV10", "starting_structure": "a calculated one from the Open Quantum Materials Database"}, "ground_state": {"method": "r²SCAN+rVV10", "program": "dft", "energy_above_hull_meV_per_atom": 8, "magnetic_order": "ferromagnetic", "kind_of_order_is_decided_in_this_method": false}, "notes_on_the_results": {"notes": ["No hyperfine field is given, since in our tests at Eu and Gd its contact part was 3 to 8 times the whole measured field.", "The remaining notes are on the crystal's structure and ground state.", "The magnetic order is undecided, since the lowest states are too close to rank with confidence.", "r²SCAN puts europium's filled 4f states too high, which often closes a gap, and then makes its magnetic order unreliable. In that functional the crystal's electrons nearly fill whole bands, so the real one may well be a semiconductor.", "r²SCAN+rVV10 can choose the wrong magnetic order in a metal."]}, "run_times": {"this_property": ["r²SCAN+rVV10 single point with electric field gradients, 2 runs (6 atoms, spin-polarised): 36 s (1,125 k-points) and 2.1 min (2,888 k-points) on 16 vCPUs (Intel Xeon)."]}}